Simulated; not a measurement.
{"material": "amorphous Al₇₀Si₃₀ oxynitride with 50% N", "nominal_atomic_percent": {"Al": 30.17, "N": 28.45, "O": 28.45, "Si": 12.93}, "how_its_cells_were_made": "The learned potential PET-MAD-S 1.6 cooled 6 melts of about 101 atoms (starting temperature 3600 to 4100 K) at 80 to 91 K/ps, with its pressure corrected to DFT's, to 45% of their starting temperature, and then to 300 K in a few ps. VASP, in r²SCAN+rVV10 without spin, then relaxed each glass's atoms and volume at 0 K. Springs kept the hot anions from pairing. So fast a quench leaves more disorder than a real glass has, and the composition may really crystallise or unmix.", "cell": "Number 6 of 6. One cell's values scatter about the glass's.", "atoms_in_the_cell": {"Al": 29, "N": 29, "O": 28, "Si": 14}, "structure": {"method": "A learned potential's quench, last relaxed in r²SCAN+rVV10 by our DFT code.", "cubic_cell_side_angstrom": 10.335, "positions_angstrom": {"Al": [[10.23, 7.04, 5.62], [9.59, 9.19, 9.35], [8.71, 9.91, 6.32], [8.64, 5.57, 0.33], [4.7, 2.56, 3.2], [9.21, 7.33, 3.07], [1.86, 2.73, 2.28], [0.07, 10.33, 2.02], [7.7, 1.72, 3.65], [9.33, 3.15, 2.24], [2.99, 6.6, 9.45], [6.84, 7.71, 1.8], [6.05, 9.92, 3.19], [5.76, 5.69, 9.64], [4.36, 1.42, 8.47], [9.92, 2.37, 5.35], [1.49, 8.31, 3.11], [2.26, 9.44, 10.19], [2.29, 6.44, 6.34], [3.14, 10.26, 2.58], [7.02, 0.95, 8.45], [5.0, 1.67, 5.65], [6.92, 2.89, 0.16], [5.35, 8.78, 9.64], [2.13, 1.67, 6.6], [3.66, 4.46, 7.9], [7.31, 5.35, 4.93], [7.61, 8.16, 8.1], [0.72, 4.33, 10.23]], "N": [[1.41, 2.41, 5.11], [1.31, 6.0, 9.67], [3.63, 0.65, 6.29], [1.49, 6.85, 4.73], [5.43, 6.63, 1.42], [6.95, 8.3, 3.58], [3.67, 8.17, 10.27], [0.32, 2.59, 9.41], [4.63, 9.33, 2.23], [5.89, 1.33, 4.01], [6.03, 6.47, 5.71], [2.33, 3.2, 0.52], [2.02, 4.3, 3.31], [1.71, 9.66, 1.62], [5.84, 1.98, 7.22], [2.91, 2.71, 8.05], [9.04, 7.43, 9.04], [9.42, 4.88, 9.05], [2.89, 7.09, 2.55], [8.32, 9.98, 8.15], [4.83, 3.83, 1.94], [6.02, 7.3, 8.55], [6.84, 8.89, 0.42], [3.61, 6.44, 7.6], [1.01, 9.02, 8.91], [5.61, 4.73, 7.83], [4.0, 5.08, 9.83], [7.74, 2.84, 8.64], [6.93, 4.77, 0.42]], "O": [[4.08, 3.08, 4.8], [8.99, 3.02, 3.96], [9.86, 4.46, 1.26], [2.69, 4.69, 6.1], [9.77, 3.15, 6.87], [7.35, 3.94, 5.95], [5.01, 2.57, 9.98], [2.53, 9.57, 4.15], [0.43, 6.65, 2.53], [9.32, 10.03, 0.61], [0.85, 0.55, 6.98], [7.66, 0.24, 2.46], [8.36, 6.83, 1.62], [8.85, 6.45, 4.69], [7.15, 1.12, 10.29], [6.84, 5.04, 3.29], [2.78, 0.75, 9.59], [3.24, 1.67, 2.67], [10.05, 8.98, 3.22], [2.41, 8.63, 6.58], [4.87, 8.85, 5.28], [0.27, 1.82, 2.19], [7.39, 8.65, 6.23], [0.56, 6.37, 7.11], [8.72, 0.91, 5.17], [5.38, 10.3, 8.75], [10.12, 8.73, 6.3], [7.71, 2.66, 1.86]], "Si": [[6.31, 8.02, 5.11], [2.46, 3.67, 4.84], [5.31, 6.35, 7.24], [1.95, 2.21, 9.44], [6.69, 3.47, 7.36], [3.4, 9.51, 5.56], [1.79, 5.99, 3.22], [10.29, 6.31, 8.69], [4.1, 7.75, 1.65], [1.07, 9.32, 7.28], [4.01, 3.69, 0.44], [7.67, 10.24, 0.85], [6.0, 5.07, 1.92], [9.41, 3.28, 8.42]]}}, "density": {"method": "The volume that VASP's r²SCAN+rVV10 gave after the learned potential's quench.", "known_error": "It was 4% from the measured density (root mean square) in 45 oxide glasses and dense films.", "g_per_cm3": 3.05}, "thermal_conductivity": {"method": "Calculated by the harmonic theory of Allen and Feldman, in r²SCAN+rVV10 without spin, by our plane-wave PAW DFT code. That relaxed the cell's atoms again at its volume, to 0.003 eV/Å, and found its force constants by perturbation theory, at 500 eV and Γ. They were interpolated to 4×4×4 wavevectors, with the long-ranged forces of the Born charges. A mode's diffusivity sums its couplings to the others by the heat flux, and we gave that sum's delta function a Gaussian's standard deviation of 1.6 meV, which is four spacings of the lower half of the modes. The modes have Bose–Einstein statistics, and the structure is frozen at every temperature. Anharmonicity, the long free paths of sound waves, any electrons' heat and a film's interfaces are left out.", "known_error": "It usually reads low, and it failed its check on films. For about 55 bulk oxide glasses at room temperature, it gave a median 0.8 of the measured value, and 0.65 to 1.1 for eight in ten. About a quarter of those were measured as diffusivities, which we multiplied by our own heat capacities. For 19 oxide and nitride films the median was 0.8 too, but that range was 0.5 to 1.6, and it predicted the changes between one laboratory's films no better than assuming none. In–Zn and In–Ga–Zn oxides read 0.45 to 0.75, and no oxide of Hf or Zr could be checked. Other temperatures are nearly unchecked, and the cold values can be much lower still, as Si₃N₄'s was at 100 K.", "cautions": ["Some of these results are doubtful; see the notes after them."], "at_300_k_w_per_m_k": 1.4, "along_x_y_and_z_at_300_k_w_per_m_k": [1.45, 1.43, 1.33], "by_temperature_w_per_m_k": {"100 K": 0.507, "150 K": 0.827, "200 K": 1.08, "250 K": 1.26, "300 K": 1.4, "400 K": 1.58, "500 K": 1.69, "600 K": 1.75}, "notes_on_the_results": {"cautions": ["In this cell, halving or doubling the Gaussian changes the value at 100 K by 13%."]}}, "dielectric_response": {"method": "Perturbation theory in r²SCAN+rVV10 by our DFT code, on a shifted 2×2×2 mesh, with the ions' part from the harmonic modes at Γ. One soft mode can dominate that part in a cell.", "known_error": "These weren't themselves checked against measurements. In 356 oxide cells both constants were a median 2% above those of a method in VASP, whose static constant erred by about 25% against measured oxides. That one was 1.6 to 1.8 times too high for five of nine films with much La or Zr, and only 0.4 to 0.6 of the four highest measured constants, those of Nb₂O₅, SrTa₂O₆, LaLuO₃ and a bismuth borate.", "electronic_dielectric_constant": 3.44, "static_dielectric_constant": 8.95, "mean_born_charges_e": {"Al": 2.76, "N": -2.33, "O": -2.01, "Si": 3.13}}, "run_times": ["r²SCAN+rVV10 relaxation, perturbation theory with a field and Allen–Feldman sums in our DFT code (100 atoms): 349 s on 16 vCPUs (AMD EPYC)."]}